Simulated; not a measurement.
{"formula": "Sr2Se3", "space_group": "C2/c", "property": "refractive index and optical absorption", "method": {"name": "r²SCAN+rVV10 by independent particles, moved to HSE06's gap, without excitons, local fields, phonons or spin–orbit coupling", "program": "dft", "known_error": "In our tests on 54 crystals with direct gaps over 1.2 eV, it missed the refractive index measured below the gap by 3% on average, while Abbe numbers were about a quarter too high, and absorption near the edge was often only half the measured."}, "notes": ["Local fields, which are strong in a molecule or a molecular ion, would lower the index most along its bonds, and can halve the birefringence.", "The onsets share the error of HSE06's gap. In our tests on 150 semiconductors to which it gave 1 to 4 eV, HSE06 missed the measured gap by 0.3 eV on average, and was up to about 1 eV too narrow in ionic ones.", "Coordinates of k are in the reciprocal axes of the conventional cell.", "The remaining notes are on the crystal's structure and ground state.", "The gap in r²SCAN+rVV10 is typically 20 to 30% too narrow, by our tests."], "structure": {"cell": {"a": 9.913, "b": 8.059, "c": 8.436, "beta": 123.27}, "sites": [["Sr", "8f", 0.1637, 0.2158, 0.1573], ["Se", "4e", 0, 0.9304, 0.25], ["Se", "8f", 0.1321, 0.4668, 0.4019]], "relaxed_in": "r²SCAN+rVV10", "starting_structure": "a calculated one from the Open Quantum Materials Database"}, "values": {"refractive_index_at_long_wavelengths": 2.62, "electronic_permittivity": 6.87, "refractive_index_at_589_nm": 3.07, "refractive_index_at_589_nm_by_polarisation": {"at 21° from c": 2.35, "along b": 2.39, "at 54° from a": 4.14}, "birefringence_at_long_wavelengths": 0.996, "birefringence_at_589_nm": 1.786, "abbe_number": null, "onset_of_direct_absorption_at_1_per_μm_eV": 2.59, "onset_above_band_gap_eV": 0.1, "onset_of_direct_absorption_at_10_per_μm_eV": 2.62, "direct_absorption_at_589_nm_per_μm": 0, "efficiency_of_an_ideal_solar_cell_0.5_μm_thick_by_direct_absorption_percent": 10.4}, "ground_state": {"method": "r²SCAN+rVV10", "program": "dft", "energy_above_hull_meV_per_atom": 79, "magnetic_order": "none"}, "notes_on_the_results": {"notes": ["Every transition is moved up by 0.52 eV, which makes the least direct gap 2.59 eV, as in HSE06. The band gap in HSE06 is 2.49 eV, and without phonons nothing is absorbed between the two.", "The transition across r²SCAN+rVV10's least direct gap, at the zone-boundary point k = (0.5, 0.5, 0), is forbidden or nearly so: its Kane energy 2|p|²/m is under 0.01 eV. The first transition at that point whose mean Kane energy is 1 eV or more lies 0.15 eV higher. But absorption is strong just above that gap, so the transition across the least direct gap doesn't describe the edge.", "The polarisations' onsets lie close together: their spread, from where one reaches 1 per μm to where all do, is 0.08 eV.", "Up to 10 eV, the mean ε₂, smoothed by 0.1 eV, has peaks of 14 at 2.8 eV and 8.5 at 6.9 eV.", "The mean index rises by 1.0235 from 656 to 486 nm, for an Abbe number of 2.0, which doesn't count, since the crystal absorbs at or near those wavelengths.", "Sunlight (AM1.5G) offers 6.3 mA/cm² above the band gap of 2.49 eV, of which a film 500 nm thick on a mirror, with no reflection at its front, absorbs 5.1 by direct transitions. With only the radiative loss of a perfect absorber with that gap, a film's efficiency would be 10.4%."]}, "run_times": {"this_property": ["HSE06 single point with band energies (10 atoms, 36 k-points, bands at 8 k-points): 21 s on 16 vCPUs (AMD EPYC).", "r²SCAN+rVV10 single point with independent-particle optics (10 atoms, 60 k-points, 30-point k-mesh for the optics, 139 bands, k·p interpolation between the k-points): 74 s on 4 vCPUs (AMD EPYC).", "r²SCAN+rVV10 single point with independent-particle optics (10 atoms, 60 k-points, 1 k-point for the optics, 39 empty bands): 31 s on 4 vCPUs (AMD EPYC).", "Together these used 13 vCPU-minutes."]}}